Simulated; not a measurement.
{"material": "amorphous SiO₂/largely crystalline HfO₂ with an oxide layer of 50% Sr and 50% Ta", "family": "dipole layers between amorphous silica and largely crystalline hafnia", "design": {"dopant": "Ta", "codopant": "Sr", "share": 50}, "added_cations_1e14_per_cm2": {"Sr": 3.63, "Ta": 3.63}, "method": "Learned potentials made this structure. NEP89 quenched the two films, and PET-MAD relaxed them, and then, with every mass set to 25 u, melted the middle of the stack at 5000 K, held it at 3200 K for 4.5 ps, cooled it to 1400 K in 9 ps and then to 100 K, and relaxed it. r²SCAN at 500 eV (PAW, Γ point, dipole correction) then relaxed it for up to 12 steps, towards 0.12 eV/Å. Atoms tagged 0 stayed where the potentials put them, and those tagged 2 moved as one body. The undoped stacks' and crystalline oxides' values were calculated beforehand in the DFT code, with the same PAW files. A threshold shift is the vacuum step of a blank, which is the same stack with a layer of HfO₂, less this stack's.", "check_against_measurements": "This method missed its check: for six elements, differences between mean shifts were 0.32 V off, where 0.25 was allowed and predicting no change gives 0.44. That supports a large change's direction, and not its size. The other quantities are unchecked. Measured with Sr alone, in other stacks: the most negative of five caps of unknown dose (Kirsch et al., Applied Physics Letters, 2008), whose shifts were 0.25 to 0.6 V in size (Sivasubramani et al., VLSI Symposium 2007).", "limits": "There is no silicon channel, gate metal or fixed charge, and the layer was put at the interface by hand. The potentials have no explicit long-range electrostatics. PET-MAD's energies favour large dipoles more than r²SCAN's do, so it probably exaggerates differences between layers. The slab's free faces can set its gap. The melt's height is fixed by an assumed volume for each oxide, which the added thickness mostly repeats.", "note": "This is one small glass. Its step scatters from glass to glass by 0.6 to 1.2 V, depending on the layer, so only the mean of many is a prediction. A state's shares are as the DFT code divides it among the atoms, and another division would give other shares.", "zero_of_the_shifts": "The blank only adds HfO₂ to HfO₂, which should shift nothing, yet its vacuum step lies 0.26 ± 0.05 V from that of the stack with no layer, for an unknown cause. So the zero of these shifts is unsure by about that much, and those from the blank were mostly more negative than the measured ones.", "threshold_shift_of_all_cells_V": {"mean": -0.627, "standard_error": 0.074, "cells": 128, "mean_from_the_stack_with_no_layer": -0.362}, "r2SCAN": {"vacuum_step_hafnia_less_silica_eV": -1.014, "slab_gap_eV": 3.735, "highest_filled_state_shares": {"O": 0.94, "Si": 0.04, "Hf": 0.0, "Ta": 0.01, "Sr": 0.01}, "lowest_empty_state_shares": {"O": 0.37, "Si": 0.0, "Hf": 0.1, "Ta": 0.53, "Sr": 0.0}, "threshold_shift_V": 0.048, "largest_force_left_eV_per_angstrom": 0.081, "dopants": {"Sr": {"effective_coordination_number": 5.8, "oxygen_bond_angstrom": 2.564, "share_of_its_oxygens_on_Si": 0.48, "share_of_its_oxygens_on_Hf": 0.52}, "Ta": {"effective_coordination_number": 5.45, "oxygen_bond_angstrom": 1.966, "share_of_its_oxygens_on_Si": 0.29, "share_of_its_oxygens_on_Hf": 0.67}}, "Si_O_Si_bridges": 43, "oxygens_on_one_Si": 10, "O_O_bonds": 0}, "HSE06_on_that_structure": {"vacuum_step_hafnia_less_silica_eV": -1.121, "slab_gap_eV": 4.88}, "structure_from_the_learned_potentials": {"cell_angstrom": [10.5, 10.5, 29.0], "elements": "O Si Si Si O O O Si O O O O O O O Si O O Si Si O O Si O O Si O O Si O Si O Si O Si O O O Si O O O O O Si Si O O O Si O O O O Si O O Si O O O O O Si O Si O Si Si Si O O O O Hf O O O Hf Hf O Hf O Hf Hf O O Hf O O O O Hf O O O O Hf Hf O O O Hf O O Hf O O O O Hf O Hf Hf O O Hf Hf Hf O O O O O O O O O Hf O O Hf Hf Hf Hf O O O O Hf O O O O O O Ta O O Ta O O O O Ta Sr O Sr Sr O O O O O Ta Sr", "tags": "0001010110010101001110110111000101111000000100001001010101111010110001011212121111122222121211121222222211212221121212112122121111212212112221111111111111111111111111", "positions_angstrom": [[7.743, 0.365, 5.462], [9.655, 6.299, 8.081], [7.18, 1.645, 6.337], [8.938, 6.646, 11.204], [1.966, 5.513, 5.664], [2.379, 3.398, 9.548], [10.245, 7.582, 7.296], [2.468, 9.775, 10.212], [2.55, 0.897, 10.512], [6.762, 8.245, 5.268], [7.498, 1.3, 7.915], [1.158, 9.273, 11.029], [8.402, 5.485, 7.43], [6.338, 9.736, 12.064], [0.429, 5.288, 8.002], [0.127, 8.849, 12.204], [3.124, 0.401, 6.689], [3.268, 7.054, 7.426], [1.068, 8.729, 15.241], [2.015, 4.971, 12.743], [5.115, 4.852, 11.91], [9.973, 4.476, 5.711], [4.354, 6.125, 11.257], [5.004, 7.407, 12.01], [5.882, 6.712, 7.255], [8.387, 4.311, 13.282], [7.727, 7.727, 11.117], [7.54, 10.133, 9.934], [1.796, 0.036, 7.558], [5.55, 1.588, 6.138], [4.544, 6.226, 8.013], [10.198, 7.311, 11.991], [3.195, 3.532, 8.105], [9.339, 6.453, 9.649], [10.488, 2.789, 12.282], [8.526, 5.647, 18.268], [8.843, 2.909, 12.466], [1.057, 1.199, 8.453], [6.973, 10.341, 8.464], [4.412, 6.795, 5.128], [4.245, 4.676, 7.631], [9.366, 8.758, 5.276], [4.045, 2.17, 8.214], [2.761, 5.929, 11.633], [7.913, 9.271, 5.857], [8.308, 4.665, 6.033], [7.144, 5.593, 5.229], [2.264, 9.379, 8.604], [0.66, 4.291, 12.184], [2.872, 6.86, 5.849], [5.365, 10.351, 8.106], [4.58, 6.305, 9.638], [7.734, 9.245, 7.506], [3.875, 9.292, 10.825], [6.051, 6.814, 5.643], [0.292, 2.179, 10.792], [7.751, 3.126, 6.007], [7.732, 9.308, 11.315], [0.988, 9.025, 13.588], [3.338, 5.962, 17.682], [8.405, 5.424, 12.084], [1.903, 3.441, 7.093], [6.835, 4.02, 13.744], [0.908, 4.65, 6.57], [1.719, 5.767, 14.134], [4.82, 9.0, 12.146], [0.64, 10.018, 6.587], [0.274, 8.526, 6.096], [4.538, 0.976, 7.256], [1.55, 1.998, 9.806], [1.712, 7.989, 5.458], [9.174, 9.708, 12.043], [6.102, 5.664, 18.351], [2.126, 5.812, 22.05], [9.997, 2.185, 19.7], [10.099, 2.316, 21.844], [8.697, 0.352, 16.531], [2.127, 9.312, 22.053], [4.59, 2.281, 19.75], [4.628, 5.845, 19.714], [6.231, 0.923, 16.237], [9.961, 5.856, 19.771], [3.539, 9.157, 17.894], [3.593, 9.311, 23.451], [6.257, 0.568, 22.349], [7.372, 2.319, 22.051], [4.844, 5.817, 21.867], [6.257, 7.566, 22.349], [0.855, 2.204, 18.109], [4.888, 0.565, 23.823], [0.884, 5.855, 18.32], [7.703, 4.068, 23.868], [9.982, 9.323, 19.698], [6.021, 4.029, 20.248], [3.476, 4.164, 19.814], [7.37, 9.318, 22.054], [3.489, 0.776, 16.099], [3.592, 2.31, 23.451], [8.849, 2.316, 23.432], [10.142, 7.566, 23.798], [7.701, 0.569, 23.866], [10.098, 5.815, 21.844], [3.591, 5.811, 23.449], [4.844, 9.316, 21.868], [0.795, 7.569, 20.165], [2.31, 0.409, 17.726], [2.444, 7.56, 23.867], [7.483, 9.421, 14.563], [2.445, 4.061, 23.867], [4.888, 7.562, 23.824], [1.013, 0.561, 22.332], [8.675, 4.031, 20.183], [2.083, 7.604, 18.415], [1.012, 4.061, 22.329], [3.45, 0.547, 19.583], [2.444, 0.561, 23.872], [4.754, 2.254, 16.342], [8.849, 5.815, 23.431], [1.986, 4.03, 18.379], [3.492, 7.54, 19.851], [10.143, 4.063, 23.8], [8.763, 7.512, 20.08], [10.14, 0.566, 23.799], [4.888, 4.065, 23.825], [5.981, 7.572, 20.16], [4.845, 2.318, 21.868], [5.937, 0.695, 20.155], [1.814, 4.199, 16.315], [4.728, 9.399, 19.654], [6.272, 9.444, 18.313], [2.127, 2.31, 22.053], [7.353, 7.486, 18.569], [1.012, 7.562, 22.329], [8.848, 9.316, 23.431], [7.329, 0.793, 17.999], [7.371, 5.816, 22.052], [8.739, 0.537, 19.515], [0.728, 3.986, 20.095], [7.702, 7.566, 23.866], [6.257, 4.067, 22.35], [10.098, 9.316, 21.844], [3.414, 2.459, 17.969], [0.641, 0.581, 20.27], [8.869, 8.792, 18.029], [10.093, 8.098, 15.498], [9.252, 4.415, 14.588], [2.893, 5.654, 15.674], [2.145, 7.629, 15.959], [4.381, 4.179, 15.79], [4.917, 4.23, 13.759], [6.0, 2.586, 18.183], [4.325, 6.03, 14.394], [1.014, 9.36, 18.339], [7.162, 7.706, 16.523], [7.405, 4.134, 18.805], [7.114, 1.135, 13.841], [4.224, 9.572, 13.503], [2.715, 0.988, 13.683], [5.055, 9.038, 15.782], [3.055, 3.765, 13.185], [4.932, 2.3, 14.209], [1.319, 10.184, 15.884], [8.505, 2.699, 18.032], [0.531, 1.937, 13.516], [8.503, 8.968, 16.013], [10.27, 2.713, 15.804]]}, "structure_after_r2SCAN": {"cell_angstrom": [10.5, 10.5, 29.0], "elements": "O Si Si Si O O O Si O O O O O O O Si O O Si Si O O Si O O Si O O Si O Si O Si O Si O O O Si O O O O O Si Si O O O Si O O O O Si O O Si O O O O O Si O Si O Si Si Si O O O O Hf O O O Hf Hf O Hf O Hf Hf O O Hf O O O O Hf O O O O Hf Hf O O O Hf O O Hf O O O O Hf O Hf Hf O O Hf Hf Hf O O O O O O O O O Hf O O Hf Hf Hf Hf O O O O Hf O O O O O O Ta O O Ta O O O O Ta Sr O Sr Sr O O O O O Ta Sr", "tags": "0001010110010101001110110111000101111000000100001001010101111010110001011212121111122222121211121222222211212221121212112122121111212212112221111111111111111111111111", "positions_angstrom": [[7.743, 0.365, 5.462], [9.655, 6.299, 8.081], [7.18, 1.645, 6.337], [8.842, 6.678, 11.164], [1.966, 5.513, 5.664], [2.384, 3.395, 9.549], [10.245, 7.582, 7.296], [2.379, 9.783, 10.195], [2.431, 0.9, 10.57], [6.762, 8.245, 5.268], [7.498, 1.3, 7.915], [1.022, 9.241, 10.885], [8.402, 5.485, 7.43], [6.236, 9.795, 11.925], [0.429, 5.288, 8.002], [0.039, 8.869, 12.11], [3.124, 0.401, 6.689], [3.268, 7.054, 7.426], [0.928, 8.82, 15.066], [1.866, 5.096, 12.567], [5.0, 4.892, 11.776], [9.973, 4.476, 5.711], [4.274, 6.209, 11.195], [4.952, 7.452, 11.985], [5.882, 6.712, 7.255], [8.217, 4.342, 13.178], [7.651, 7.774, 11.037], [7.578, 10.188, 9.915], [1.796, 0.036, 7.558], [5.55, 1.588, 6.138], [4.544, 6.226, 8.013], [10.085, 7.33, 11.983], [3.195, 3.532, 8.105], [9.312, 6.471, 9.635], [10.364, 2.906, 12.135], [8.378, 5.733, 17.987], [8.721, 2.98, 12.323], [1.057, 1.199, 8.453], [6.973, 10.341, 8.464], [4.412, 6.795, 5.128], [4.245, 4.676, 7.631], [9.366, 8.758, 5.276], [4.045, 2.17, 8.214], [2.661, 6.05, 11.484], [7.913, 9.271, 5.857], [8.308, 4.665, 6.033], [7.144, 5.593, 5.229], [2.264, 9.379, 8.604], [0.505, 4.424, 12.004], [2.872, 6.86, 5.849], [5.365, 10.351, 8.106], [4.586, 6.392, 9.608], [7.734, 9.245, 7.506], [3.785, 9.292, 10.776], [6.051, 6.814, 5.643], [0.186, 2.266, 10.668], [7.751, 3.126, 6.007], [7.672, 9.345, 11.283], [0.978, 9.11, 13.423], [3.211, 6.067, 17.462], [8.227, 5.476, 12.008], [1.903, 3.441, 7.093], [6.672, 3.99, 13.612], [0.908, 4.65, 6.57], [1.56, 5.91, 13.942], [4.75, 9.044, 12.076], [0.64, 10.018, 6.587], [0.274, 8.526, 6.096], [4.538, 0.976, 7.256], [1.505, 2.023, 9.791], [1.712, 7.989, 5.458], [9.11, 9.739, 12.006], [5.948, 5.754, 18.073], [1.945, 5.905, 21.768], [9.814, 2.27, 19.432], [9.918, 2.41, 21.562], [8.506, 0.443, 16.266], [1.946, 9.406, 21.771], [4.432, 2.374, 19.488], [4.461, 5.939, 19.431], [6.018, 0.946, 16.017], [9.793, 5.949, 19.488], [3.372, 9.241, 17.674], [3.412, 9.404, 23.169], [6.076, 0.662, 22.067], [7.191, 2.413, 21.77], [4.664, 5.911, 21.585], [6.076, 7.659, 22.067], [0.691, 2.278, 17.861], [4.707, 0.658, 23.542], [0.74, 5.942, 18.062], [7.522, 4.162, 23.586], [9.807, 9.411, 19.431], [5.86, 4.123, 19.962], [3.311, 4.262, 19.566], [7.189, 9.411, 21.772], [3.289, 0.84, 15.902], [3.412, 2.404, 23.169], [8.668, 2.41, 23.15], [9.961, 7.66, 23.516], [7.52, 0.662, 23.584], [9.917, 5.909, 21.562], [3.41, 5.905, 23.167], [4.663, 9.41, 21.586], [0.615, 7.653, 19.897], [2.121, 0.499, 17.534], [2.264, 7.654, 23.585], [7.338, 9.496, 14.302], [2.264, 4.155, 23.585], [4.707, 7.656, 23.542], [0.832, 0.655, 22.05], [8.498, 4.129, 19.917], [1.924, 7.694, 18.186], [0.832, 4.155, 22.047], [3.299, 0.637, 19.349], [2.263, 0.654, 23.59], [4.56, 2.301, 16.126], [8.668, 5.909, 23.149], [1.822, 4.104, 18.144], [3.322, 7.625, 19.629], [9.962, 4.156, 23.518], [8.588, 7.598, 19.808], [9.959, 0.659, 23.517], [4.707, 4.158, 23.543], [5.814, 7.655, 19.879], [4.664, 2.412, 21.586], [5.787, 0.793, 19.863], [1.658, 4.277, 16.089], [4.564, 9.474, 19.394], [6.11, 9.509, 18.054], [1.946, 2.403, 21.771], [7.196, 7.568, 18.294], [0.831, 7.656, 22.047], [8.667, 9.409, 23.15], [7.148, 0.876, 17.762], [7.19, 5.91, 21.77], [8.571, 0.616, 19.25], [0.546, 4.072, 19.819], [7.522, 7.659, 23.584], [6.076, 4.16, 22.068], [9.917, 9.409, 21.562], [3.238, 2.543, 17.749], [0.476, 0.68, 19.983], [8.714, 8.887, 17.757], [9.941, 8.186, 15.213], [9.069, 4.45, 14.487], [2.727, 5.738, 15.481], [1.983, 7.727, 15.793], [4.205, 4.24, 15.61], [4.747, 4.279, 13.599], [5.839, 2.671, 17.912], [4.176, 6.085, 14.219], [0.849, 9.435, 18.105], [7.019, 7.781, 16.254], [7.243, 4.227, 18.53], [6.914, 1.228, 13.657], [4.142, 9.655, 13.403], [2.565, 1.02, 13.486], [4.901, 9.096, 15.623], [2.888, 3.879, 13.008], [4.722, 2.344, 14.014], [1.106, 10.283, 15.705], [8.343, 2.772, 17.777], [0.434, 2.063, 13.359], [8.353, 9.052, 15.751], [10.11, 2.688, 15.604]]}, "run_times": ["melt and quench of 2 cells with the learned potential PET-MAD, 64 runs (166 atoms): 3,141 to 6,192 s each on 4 vCPUs (AMD EPYC).", "r²SCAN relaxation, 128 runs (166 atoms): 117 to 1,399 s each on 16 vCPUs (AMD EPYC, Intel Xeon).", "HSE06 single point, 4 runs (166 atoms): 472 to 750 s each on 16 vCPUs (AMD EPYC, Intel Xeon)."]}